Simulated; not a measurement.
{"formula": "RbTl2TaCl8", "space_group": "P2/m", "property": "Bader charges", "method": {"name": "r²SCAN+rVV10, with Bader's analysis of the density", "program": "our DFT code", "known_error": "In our tests on over 100 crystals, our DFT code's and VASP's mean charges of an element differed by 0.01 e in the median, and by about 0.3 e at most, in perchlorates, where our DFT code's match a calculation with all the electrons."}, "notes": ["Sites are numbered by element in the order of the structure's list, and are given only where an element's atoms differ by 0.05 e or more.", "A Bader charge is not an oxidation state: in a salt it's usually smaller, and in an alloy it also counts how the atoms share the space.", "Our own script averages the atoms' charges, and gives any maximum of the density on a bond between two like atoms of a non-metal or metalloid to those atoms.", "The values leave out spin–orbit coupling.", "The remaining notes are on the crystal's structure and ground state.", "The gap of a halide in r²SCAN+rVV10 is typically 25 to 35% too narrow, by our tests."], "caution": "The crystal's structure or ground state is in some doubt; see the notes after the results.", "structure": {"cell": {"a": 5.801, "b": 9.441, "c": 7.208, "beta": 109.33}, "sites": [["Rb", "1a", 0, 0, 0], ["Tl", "2l", 0.5, 0.2304, 0.5], ["Ta", "1b", 0, 0.5, 0], ["Cl", "2m", 0.4048, 0, 0.7296], ["Cl", "2n", 0.4114, 0.5, 0.1935], ["Cl", "4o", 0.0698, 0.321, 0.7934]], "relaxed_in": "r²SCAN+rVV10", "starting_structure": "a calculated one from the Alexandria database"}, "values": {"mean_charges_e": {"Rb": 0.88, "Tl": 0.75, "Ta": 2.59, "Cl": -0.62}, "charges_of_unlike_sites_e": {"Cl1": -0.73, "Cl2": -0.57, "Cl3": -0.6}, "mean_basin_volumes_Å3": {"Rb": 29.4, "Tl": 32.7, "Ta": 10.8, "Cl": 31.8}}, "ground_state": {"method": "r²SCAN+rVV10", "program": "our DFT code", "energy_above_hull_meV_per_atom": 80, "magnetic_order": "none"}, "notes_on_the_results": {"notes": ["The basins leave out 3% of the cell, where the density is under 0.001 electrons per bohr³.", "The remaining notes are on the crystal's structure and ground state.", "The crystal's strongest bonds, judged by their lengths, formed layers before its relaxation, and now form a three-dimensional network."]}, "run_times": {"this_property": ["Our DFT code, r²SCAN+rVV10 single point with Bader charges (12 atoms, 120 k-points): 12 s on 16 vCPUs (Intel Xeon)."]}}